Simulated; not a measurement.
{"formula": "Mn2VS6", "space_group": "C2/m", "property": "band gap", "method": {"name": "HSE06, without phonons or spin–orbit coupling", "program": "dft", "known_error": "In our tests HSE06 left no gap in two magnets that are measured to have one of about 1 eV or more."}, "notes": ["The calculation keeps the crystal's symmetry, so it could miss a gap that needs orbitals or charges to order, or atoms to pair.", "The remaining notes are on the crystal's structure and ground state.", "Without a U, r²SCAN+rVV10 can turn an insulating sulfide or selenide with moments into a metal, as r²SCAN did GaV₄S₈ in our tests, though most such metals had no gap in HSE06 either.", "r²SCAN+rVV10 can give a metal moments that are too large, or that the real one lacks, and can choose the wrong order."], "caution": "Some of these results are doubtful; see the notes after them.", "values": {"band_gap_eV": 0.0}, "structure": {"cell": {"a": 15.061, "b": 3.283, "c": 6.98, "beta": 108.53}, "sites": [["Mn", "4i", 0.3358, 0, 0.6735], ["V", "2a", 0, 0, 0], ["S", "4i", 0.1663, 0, 0.0937], ["S", "4i", 0.1721, 0, 0.567], ["S", "4i", 0.4976, 0, 0.7542]], "relaxed_in": "r²SCAN+rVV10", "starting_structure": "a calculated one from the Alexandria database"}, "ground_state": {"method": "r²SCAN+rVV10", "program": "dft", "energy_above_hull_meV_per_atom": 35, "band_gap_eV": 0.0, "magnetic_order": "antiferromagnetic", "kind_of_order_is_decided_in_this_method": false}, "notes_on_the_results": {"notes": ["HSE06's state is the lower of two that were found with the d or f orbitals filled differently, by 10 meV per atom.", "The remaining notes are on the crystal's structure and ground state.", "The magnetic order is undecided, since the lowest states are too close to rank with confidence."]}, "run_times": {"this_property": ["HSE06 single point with band energies (18 atoms, 54 k-points, bands at 11 k-points, spin-polarised): 28 min on 16 vCPUs (AMD EPYC).", "HSE06 single point with band energies (18 atoms, 54 k-points, bands at 11 k-points, spin-polarised): 13 min on 32 vCPUs (AMD EPYC).", "PBEsol+U single point, 6 runs (18 atoms, 12 k-points, spin-polarised): 9 to 20 s each on 4 vCPUs (AMD EPYC), summing to 88 s.", "PBEsol+U search for the lowest filling of the orbitals (18 atoms, 12 k-points, spin-polarised, light settings): 1.8 min on 4 vCPUs (AMD EPYC).", "Together these used 15 vCPU-hours."]}}